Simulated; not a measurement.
{"formula": "BaTiO3", "space_group": "Amm2", "property": "point defect", "of": {"defect": "Tb on Ba's site"}, "method": {"name": "r²SCAN supercell at one k-point, searched from several starting structures in PBEsol, relaxed in VASP, given its energies by single points in our DFT code, corrected for its size, and set against HSE06's band edges, with VASP's changes of energy in a larger supercell of 130 atoms, with the 4f electrons of Tb held in the core, as many as Tb³⁺ has", "program": "VASP 6.6.1 for the supercells' structures, with our DFT code for their energies, our DFT code for the band edges and the permittivity, and pydefect 0.10.1 for the correction", "known_error": "This sort of defect wasn't checked systematically, but donors' levels deeper than 0.1 eV were 0.4 eV from measured ones on average, and anion vacancies' 0.6 eV; any level at which the 4f shell of Tb gains or loses an electron is missing, and so is any charge that needs one; formation energies were 0.5 eV off for Schottky and Frenkel pairs, nearly all in halides, and a like calculation of neutral oxygen vacancies was 0.8 eV off; those tests had no larger supercell. All those tests but the oxygen vacancies' had VASP's energies for the supercells, and not our DFT code's. The cells weren't relaxed again in our DFT code, which would usually change the energies only slightly."}, "notes": ["Charges from +1 to −1 were calculated, in a supercell of 60 atoms whose images lie 9.8 Å apart. There, at one mean-value k-point, away from Γ, VASP relaxed 15 defect structures with PBEsol, and then, with r²SCAN, the best at each charge that the defect held. A relaxation stops, often at its first step in the second functional, once it is predicted to gain under 4 meV more in the first or 8 meV in the second, and that gain is counted. One that runs out of steps may have up to 50 meV left. The size correction (after Kumagai and Oba) uses a static permittivity taken as 22 to over 200 by axis. In our DFT code's perturbation theory with r²SCAN a polar vibration is imaginary, at 74i cm⁻¹, so the crystal has no static permittivity of its own, and that vibration is taken as real and very soft.", "Places off the site weren't searched at a charge of +1, and so small an ion may lie lower at one. Only the nearest neighbours are listed, so longer bonds may be left out. In such a compound of Ti, HSE06's gap may be too wide as well as too narrow, and the levels' depths err with it. The edges' error also passes into the formation energies of charged states, and of those with a shallow or localised carrier.", "The remaining notes are on the crystal's structure and ground state.", "The gap in r²SCAN is typically 20 to 30% too narrow, by our tests."], "caution": "Some of these results are doubtful; see the notes after them.", "structure": {"cell": {"a": 3.963, "b": 5.716, "c": 5.749}, "sites": [["Ba", "2a", 0, 0, 0], ["Ti", "2b", 0.5, 0, 0.4844], ["O", "2a", 0, 0, 0.5181], ["O", "4e", 0.5, 0.243, 0.2713]], "relaxed_in": "r²SCAN", "starting_structure": "a measured one from the Crystallography Open Database"}, "values": {"host_band_gap_eV": 3.75, "stable_charges": [1, 0], "further_charges_may_be_stable": true, "transition_levels": [{"charges": "+1/0", "above_valence_band_eV": 3.74, "below_conduction_band_eV": 0.0, "kind": "shallow donor"}], "formation_energy_with_fermi_level_at_valence_band_top_eV": {"+1": -2.93, "0": 0.82}, "formation_energy_with_fermi_level_in_mid_gap_eV": -1.05, "growth_for_these_energies": {"favours_the_defect": "most", "chemical_potentials_from_elements_at_0_K_eV": {"Tb": -2.07, "Ba": -1.29}, "in_equilibrium_with": ["solid TiO from the Materials Project", "solid Tb₂TiO₅ from the Materials Project"]}}, "ground_state": {"method": "r²SCAN", "program": "our DFT code", "energy_above_hull_meV_per_atom": 0, "magnetic_order": "none"}, "notes_on_the_results": {"notes": ["By its imaginary polar vibration the perfect crystal would distort at 0 K, and these numbers are for the undistorted form.", "Aligned by the mean electrostatic potential, HSE06's valence-band top lies 0.71 eV below r²SCAN's, and its conduction-band bottom 0.42 eV above r²SCAN's, whose gap is 2.62 eV with the supercell's settings. Unless it is said below, a deep level stays put while those edges move, so its depth changes by that edge's shift.", "The formation energies and levels are from single points in our DFT code with r²SCAN, at the same k-point, on the structures that VASP relaxed: the perfect cell's and the defect's at a charge of +1. The elements' energies are our DFT code's too, as the chemical potentials are. The structures, the spins, the orbitals that decide which states count, the band masses and the changes in the larger supercell are VASP's. So are r²SCAN's own gap and band edges above. Our DFT code holds the 4f electrons of Tb in the core too, with an f projector that was set by agreement with VASP.", "With r²SCAN, VASP also relaxed the states that are stable or nearly so in a larger supercell, of 130 atoms whose images lie 12.6 Å apart, and corrected them likewise. That changed their energies by −0.03 eV at +1 and +0.66 eV at 0 with the electron trapped. In the larger cell the electron gains nothing by trapping itself. The results include those changes, while the structures and any other state's energy are the first cell's. Counting from the valence-band top, the first cell alone gave (+1/0) at 3.59 eV.", "The level (+1/0) is shallow: no deeper state of its electron was found by a search that began in PBEsol, and a hydrogen-like model with a calculated band mass of 0.84 free-electron masses binds it by under 0.01 eV.", "At a charge of +1, it has 9 O at 2.28 to 3.06 Å, where Ba had 12 O at 2.77 to 2.98 Å (of which 3 O are now 3.11 to 3.38 Å away), and lies 0.4 Å off the site.", "The 4f electrons of Tb are held in the core, so any band edge, level or trapping that they would bring is left out. At a charge of −1 the extra electrons spread widely from each of the search's usual starting structures that settled in PBEsol, whose conduction band lies too low. So four distorted starting structures were relaxed again at a k-point where that band lies 0.16 eV higher. None gave a settled structure with those electrons localised in the gap. A DX centre isn't ruled out.", "O₂ is taken as no richer than at 1000 K and 1 bar, and all else is at 0 K. With the Fermi level less than 2.93 eV above the valence-band top its energy is below zero, so it would form until it had pushed the Fermi level back."]}, "run_times": {"this_property": ["Our DFT code, r²SCAN single point, 3 runs: from 5 s (5 atoms, 128 k-points) to 15 s (60 atoms, 1 k-point) on 4 vCPUs, summing to 29 s.", "Our DFT code, r²SCAN single point (60 atoms, 1 k-point, charged cell): 13 s on 16 vCPUs (Intel Xeon).", "Our DFT code, HSE06 single point with band energies (5 atoms, 128 k-points, bands at 1 k-point): 14 s on 16 vCPUs (AMD EPYC).", "Our DFT code, r²SCAN single point with band energies (5 atoms, 250 k-points, bands at 4 k-points): 5 s on 4 vCPUs (AMD EPYC).", "Our DFT code, r²SCAN DFPT Γ-point phonons, permittivity and Born charges with their ground state (5 atoms, 128 k-points, further k-points of its own for the field's response): 18 s on 4 vCPUs (AMD EPYC).", "pydefect, finite-size charge corrections, 23 runs: 2 to 3 s each on 4 vCPUs (AMD EPYC), summing to 63 s.", "Its runs, timed or not, include those on the perfect crystal, and any on an element, but not those behind its hull of competing phases."]}}